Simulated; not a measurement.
{"property": "capture of carriers at a defect's level", "host": "zinc-blende GaAs", "formula": "GaAs", "space_group": "F-43m", "defect": "Be on a site of Ga next to Si on a site of As", "symbol": "Be_Ga–Si_As", "level": "(-1/-2)", "series": ["Capture at the levels of Be_Ga–Si_As in zinc-blende GaAs", "Capture at the (-1/-2) level of Be_Ga in zinc-blende GaAs, alone and with a neighbouring defect", "Capture at the (-1/-2) level of Si_As in zinc-blende GaAs, alone and with a neighbouring defect"], "method": "Every value is calculated by DFT, and not measured, in our plane-wave PAW DFT code. Each is under its method's name: the screened hybrid HSE06; DD-r²SCAN, which is r²SCAN with a share of 1/ε∞ = 0.086 of unscreened exact exchange; the middle-range hybrid HISS; or plain r²SCAN, whose gap is too narrow. The cell has 216 sites, on r²SCAN's lattice, with one mean-value k-point and smooth cutoffs centred on 300 eV (HSE06 and HISS) and 360 eV (DD-r²SCAN and r²SCAN). The defect's runs and the band edges take large frozen cores for As. Each charge's start came from a search of many sites, shapes and spins in r²SCAN and HSE06, on an earlier build. HSE06 relaxed those starts. To find two states that a downhill path joins, one charge's structure is then given the other charge and relaxed. Each method relaxed both states at those spins, and followed each along the line through the minima, with closed shells kept unpolarised. Lower electronic states were searched for at both minima's structures, and not at the other points. The points take a looser SCF tolerance than the default, which moved a test's energy by under 0.2 meV. Where the carrier leaves its orbital on the defect, the difference of the two curves is extended as a straight line. Levels have Kumagai and Oba's correction (Phys. Rev. B 89, 195205), and count from that method's own band edges. The ions beyond the cell are added, as a second vibration that a point charge displaces, to the relaxation energies, Huang–Rhys factors, light, barriers and cross-sections. Cross-sections follow Alkauskas, Yan and Van de Walle (Phys. Rev. B 90, 075202), on each method's anharmonic curves. All take HSE06's electron–phonon coupling with the bands within 26 meV of the edge, uncorrected for the cell's charge, and a point charge's Sommerfeld factor at HSE06's harmonic mean mass. That analysis is by our own code. There is no spin–orbit coupling, dispersion term, vibrational entropy or narrowing of the gap by vibrations.", "lab_check": {"result": "This kind missed most of the marks that were set before it was compared with measurements. Only its levels passed. The figures are HSE06's, mostly for Si, Ge and GaN, and no gate oxide or silicon nitride was checked.", "levels": "Passed in HSE06 and DD-r²SCAN, and missed in the other two. 55 of 57 were found, and missed by 0.13 eV on average (10% of the gap), and by up to 0.67. DD-r²SCAN's missed by 0.13, HISS's by 0.18 and r²SCAN's by 0.28. Differences within a host missed by 0.14 eV, which is 90% of their mean size, though those over 0.2 eV had the right sign in 93% of pairs. The only three in oxides (Ga₂O₃ and ZnO) were all about 0.4 eV too shallow (34 to 71% of their depth). HSE06's gaps of GaN and AlN are 8% too narrow, and the other hybrids' 5 to 16% too wide. Oxides' gaps may be further off.", "relaxation_energies": "Missed. 20 were too large by 0.17 eV on average (53% of the measured mean), as an offset and not a factor, and the other hybrids' were larger still. In GaN about 0.07 eV of that comes from how the measured ones are defined. Changes within a host were good to 28%, and those over 0.1 eV had the right sign in 96% of pairs. Ten phonon energies were 37% too low, largely as they leave out the ions beyond the cell.", "light": "Missed. All 16 energies were too low, by 0.45 eV on average (17%; DD-r²SCAN's missed by 12% and HISS's by 11%) and by up to 1.3 in ZnO, though changes over 0.2 eV within a host all had the right sign. Ten widths in GaN were within 11% on average, but their order was unreliable.", "cross_sections": "Missed badly. 30 of 44 got a value. The 16 that release under three times their relaxation energy were off by a median factor of 10, and by up to 10⁵. The other 14 were off by a median factor of about 6,000, and by up to 10¹⁰ or more, nearly all too low, as were all 7 at attractive centres.", "barriers": "Missed. The cross-sections' own had a value for only 11, which missed by 0.02 eV on average, or as much as their size. Of the 16 classical barriers on the curves, 8 were under 0.1 eV, and the rest were 0.12 to 2.3 eV. So a high barrier or a small cross-section here doesn't show that the real capture is slow."}, "known_error": "A random sample, of 69 levels of 25 defects, was repeated in HSE06 in a cell about twice as large, at one k-point. In gaps over 2 eV the levels moved by 0.3% of the gap on average, the relaxation energies by 1.5% of their mean and the barriers by 5% of theirs. In narrower gaps those were 1.3%, 7% and 27%, the last mostly in a few cases. Cross-sections typically moved under twofold, but at worst by over 10⁵ (in Ge). By the later, fuller set of those repeats, about one in nine distances between the minima, and one in seven Huang–Rhys factors, moved by 10% or more. Searching 26 crossings in all coordinates changed their barriers by about 20% of their mean, and lowered 5 by over 0.1 eV. In a small cell, VASP's HSE06 repeated 172 sums of the two relaxation energies to 0.3% of their mean in the wider gaps, and to 0.5% in the narrower. In one more it ended in another electronic state, and was 55% higher. A barrier that rests on an extended curve is rough. Searching 61 defects again, with three times the random moves, found a lower state at 7 of their 183 stable charges (4%).", "definitions": "Q is the mass-weighted distance along the straight line from the higher charge's minimum (x = 0) to the lower's (x = 1). A charge's relaxation energy is its energy at the other's structure above its own minimum. Its phonon energy is from the cell's curvature along Q about that minimum, and its Huang–Rhys factor counts the phonons in its relaxation. A barrier on the curves is the least classical energy at which the two states meet, with the carrier at its band's edge. Tunnelling or a crossing off the line can make a real activation energy far lower, and a repulsive centre's field adds to it. Marcus's is (released − λ)²/4λ, for the mean relaxation energy λ, where the two are within twofold. A capture is inverted if it releases more than the final charge's relaxation energy. Light's energies are vertical ones, between the level and that band's edge. They're given where they lie in the gap and both charges keep the carrier on the defect, and don't show that it glows. A width is at half height, for a Gaussian. It takes one vibration along the line for all those in the cell, and so is narrower than they would give wherever soft and stiff ones both take part. A cross-section is for direct capture by many phonons alone, into one final structure, and is the coefficient over √(3kT/m), with the density-of-states mass. It leaves out capture through excited or hydrogen-like states, other vibrations, Auger capture and light, so a real one can be far larger. The carrier is taken to be in its band, though many oxides trap holes by themselves. A host's atom between the sites, with an empty site beside it, has sometimes just swung aside by about 1 Å, with its bonds whole. A small v is a vacancy.", "notes_with_values_in_HSE06_unless_they_name_another_method": ["Some of these results are doubtful; see the notes after them."], "band_gap_eV": {"HSE06": 1.35, "DD-r²SCAN": 1.35, "HISS": 1.72, "r²SCAN": 0.96}, "level_above_valence_band_eV": {"HSE06": 0.43, "DD-r²SCAN": 0.47, "HISS": 0.61, "r²SCAN": 0.31}, "distance_between_the_minima_u½Å": {"HSE06": 1.89, "DD-r²SCAN": 1.8, "HISS": 2.07, "r²SCAN": 1.33}, "longest_move_of_an_atom_Å": {"HSE06": 0.12, "DD-r²SCAN": 0.12, "HISS": 0.17, "r²SCAN": 0.07}, "part_of_each_relaxation_energy_from_ions_beyond_the_cell_eV": 0.01, "states": [{"charge": -1, "net_spin_μB": 1, "structure_in_HSE06": "One Be lies on a 4-fold site of Ga, with 3 As at 2.25 to 2.26 Å and 1 Si at 2.44 Å. One Si lies on a 4-fold site of As, with 3 Ga at 2.39 to 2.40 Å and 1 Be at 2.44 Å. Those two atoms are 2.44 Å apart.", "relaxation_is_a_rough_one_from_an_extended_curve_in": "HSE06, DD-r²SCAN, HISS and r²SCAN", "relaxation_energy_eV": {"HSE06": 0.17, "DD-r²SCAN": 0.15, "HISS": 0.28, "r²SCAN": 0.07}, "phonon_energy_meV": {"HSE06": 18, "DD-r²SCAN": 17, "HISS": 22, "r²SCAN": 16}, "Huang_Rhys_factor": {"HSE06": 9.0, "DD-r²SCAN": 8.4, "HISS": 12.0, "r²SCAN": 4.1}}, {"charge": -2, "net_spin_μB": 0, "structure_in_HSE06": "One Be lies on a 4-fold site of Ga, with 1 Si at 2.22 Å and 3 As at 2.28 to 2.29 Å. One Si lies on a 4-fold site of As, with 1 Be at 2.22 Å and 3 Ga at 2.38 Å. Those two atoms are 2.22 Å apart.", "relaxation_energy_eV": {"HSE06": 0.25, "DD-r²SCAN": 0.25, "HISS": 0.43, "r²SCAN": 0.12}, "phonon_energy_meV": {"HSE06": 25, "DD-r²SCAN": 27, "HISS": 32, "r²SCAN": 23}, "Huang_Rhys_factor": {"HSE06": 9.8, "DD-r²SCAN": 9.3, "HISS": 13.0, "r²SCAN": 4.9}}], "electron_capture": {"reaction": "Be_Ga–Si_As(-1) + e⁻ → Be_Ga–Si_As(-2)", "centre": "repulsive", "energy_released_eV": {"HSE06": 0.92, "DD-r²SCAN": 0.88, "HISS": 1.11, "r²SCAN": 0.65}, "barrier_on_the_curves_eV": {"HSE06": 0.27, "DD-r²SCAN": 0.22, "HISS": 0.21, "r²SCAN": 0.22}, "Marcus's_barrier_eV": {"HSE06": 0.6, "DD-r²SCAN": 0.57, "HISS": 0.41, "r²SCAN": 0.8}, "emitted_light_eV": {"HSE06": 0.67, "DD-r²SCAN": 0.63, "HISS": 0.68, "r²SCAN": 0.53}, "its_width_at_0_K_eV": {"HSE06": 0.2, "DD-r²SCAN": 0.21, "HISS": 0.26, "r²SCAN": 0.14}, "doubts_on_the_cross_section": "In HSE06 the capture releases over three times its relaxation energy, where one vibration gives far too little, and other routes usually take over.", "direct_multiphonon_cross_section_at_300_K_cm²": {"HSE06": 9.3e-21, "DD-r²SCAN": 3.8e-20, "HISS": 4e-20, "r²SCAN": 4.6e-20}, "its_range_among_the_hybrids_in_decades": 0.6, "in_HSE06": {"coupling_eV_per_u½Å": 0.0053, "coupling_taken_at": "Be_Ga–Si_As(-1)", "Sommerfeld_factor_at_300_K": 0.24, "coefficient_at_300_K_cm³_per_s": 4.4e-13, "cross_section_cm²": {"150 K": 3.9e-23, "450 K": 1.3e-19}, "its_activation_energy_near_300_K_eV": 0.19}}, "hole_capture": {"reaction": "Be_Ga–Si_As(-2) + h⁺ → Be_Ga–Si_As(-1)", "centre": "attractive", "energy_released_eV": {"HSE06": 0.43, "DD-r²SCAN": 0.47, "HISS": 0.61, "r²SCAN": 0.31}, "barrier_rests_on_an_extended_curve_in": "HSE06, DD-r²SCAN, HISS and r²SCAN", "barrier_on_the_curves_eV": {"HSE06": 0.14, "DD-r²SCAN": 0.23, "HISS": 0.16, "r²SCAN": 0.28}, "Marcus's_barrier_eV": {"HSE06": 0.06, "DD-r²SCAN": 0.09, "HISS": 0.05, "r²SCAN": 0.12}, "absorbed_light_that_frees_the_carrier_eV": {"HSE06": 0.68, "DD-r²SCAN": 0.72, "HISS": 1.04, "r²SCAN": 0.43}, "direct_multiphonon_cross_section_at_300_K_cm²": {"HSE06": 5.3e-14, "DD-r²SCAN": 8.1e-15, "HISS": 3.1e-14, "r²SCAN": 4.6e-15}, "its_range_among_the_hybrids_in_decades": 0.8, "in_HSE06": {"coupling_eV_per_u½Å": 0.056, "coupling_taken_at": "Be_Ga–Si_As(-1)", "Sommerfeld_factor_at_300_K": 8.7, "coefficient_at_300_K_cm³_per_s": 8.2e-07, "cross_section_cm²": {"150 K": 2.8e-14, "450 K": 8.4e-14}, "its_activation_energy_near_300_K_eV": 0.03}}, "agreement_between_methods": {"the_level_lies": {"in the gap's lower half": "HSE06, DD-r²SCAN, HISS and r²SCAN"}, "the_lower_barrier_on_the_curves_is": {"the hole's": "HSE06", "neither, within 0.05 eV or both too high": "DD-r²SCAN and HISS", "the electron's": "r²SCAN"}, "the_electron's_capture_is": {"inverted": "HSE06, DD-r²SCAN, HISS and r²SCAN"}, "the_hole's_capture_is": {"inverted": "HSE06, DD-r²SCAN, HISS and r²SCAN"}, "range_of_λ_among_the_hybrids_as_percent_of_its_mean": 59}, "atoms_in_HSE06": {"orbital_that_takes_the_carrier": "By Löwdin's projections at x = 0.5 and one k-point, which can make like atoms differ, it has 30% on Si1 (mostly p), and 17% on the half of the atoms that is furthest from the defect.", "bonds_and_near_distances_that_change_most_Å_from_-1_to_-2": ["Be1–Si1 2.441 → 2.223", "As1–Be1 2.253 → 2.287", "As2–Ga5 2.468 → 2.437", "As3–Ga4 2.468 → 2.437", "As3–Be1 2.258 → 2.284", "As2–Be1 2.258 → 2.284"], "columns": "atom | place at x = 0, in Å from the defect's middle | move to x = 1, in Å | moments at x = 0 and 1, in μB | Bader charges likewise", "nearest_atoms": ["Be1 | -0.70 -0.70 -0.70 | 0.06 0.05 0.06 | 0.10 0.00 | 1.50 1.52", "Si1 | 0.70 0.70 0.70 | -0.07 -0.06 -0.07 | 0.30 0.00 | -0.46 -0.58", "As1 | -1.95 0.70 -1.95 | -0.01 -0.03 -0.01 | 0.03 0.00 | -1.04 -0.99", "As2 | 0.70 -1.95 -1.95 | -0.03 -0.02 -0.02 | 0.04 0.00 | -1.04 -0.99", "As3 | -1.95 -1.95 0.70 | -0.02 -0.02 -0.03 | 0.04 0.00 | -1.04 -0.99", "Ga1 | 2.11 -0.63 2.11 | -0.02 0.07 -0.02 | 0.02 0.00 | 0.63 0.59", "Ga2 | -0.64 2.10 2.11 | 0.08 -0.01 -0.01 | 0.03 0.00 | 0.63 0.59", "Ga3 | 2.11 2.10 -0.64 | -0.01 -0.01 0.08 | 0.03 0.00 | 0.63 0.59", "Ga4 | -3.43 -3.43 -0.61 | -0.01 -0.01 0.00 | 0.02 0.00 | 0.80 0.80", "Ga5 | -0.61 -3.43 -3.43 | 0.00 -0.01 -0.01 | 0.02 0.00 | 0.80 0.80"]}, "curves_in_HSE06": {"columns": "x | Q in u½Å | the cell's energy in eV above its own minimum, of Be_Ga–Si_As(-1) | of Be_Ga–Si_As(-2). Brackets mark a point that the curve leaves out, as one charge's electrons are changing their state there or before it, and a dash one that wasn't obtained.", "points": ["-4.49 | -8.49 | 2.568 | (4.376)", "-3.23 | -6.10 | 1.384 | 2.977", "-2.09 | -3.96 | 0.595 | 1.787", "-1.04 | -1.97 | 0.149 | 0.876", "0.00 | 0.00 | 0.000 | 0.240", "0.25 | 0.47 | 0.008 | 0.140", "0.50 | 0.95 | 0.031 | 0.064", "0.75 | 1.42 | (0.067) | 0.017", "1.00 | 1.89 | (0.117) | 0.000", "1.73 | 3.27 | (0.363) | 0.168", "2.35 | 4.44 | – | 0.645", "2.91 | 5.49 | – | 1.447", "3.43 | 6.49 | – | 2.656"]}, "host_crystal": {"primitive_cell_Å": ["2.8340 -2.8341 0.0000", "-2.8340 0.0000 -2.8340", "2.8340 2.8341 0.0000"], "supercell_matrix": [[3, 6, 3], [3, 0, 3], [3, 0, -3]], "nearest_image_Å": 17, "means_over_directions_in_r²SCAN": {"optical_permittivity": 11.67, "static_permittivity": 13.6, "mean_longitudinal_optical_phonon_meV": 36}, "masses_of_one_band_and_valley_in_HSE06": {"electron": {"density_of_states": 0.061, "harmonic_mean": 0.061}, "hole": {"density_of_states": 0.58, "harmonic_mean": 0.13}}}, "notes_on_the_results": {"notes_with_values_in_HSE06_unless_they_name_another_method": ["In the search for starts this pair at -1 and -2 lay above its separated parts at every Fermi level, so there it isn't bound, and would last only while they can't move.", "In this host bonds that should be equal can come out slightly unequal. "]}, "run_times": ["HSE06 relaxation and search for lower electronic states in our DFT code, 3 runs (216 atoms): 26 to 32 s each on one H100.", "HSE06 in our DFT code: both charges' relaxations, the points of both curves, and the searches for lower electronic states (216 atoms): 237 s on one H100.", "HSE06 relaxation of the perfect supercell, and band edges in the primitive cell, in our DFT code (216 atoms): 13 s on one H200.", "HSE06 electron–phonon couplings with the band edges in our DFT code (216 atoms): 172 s on one H100.", "DD-r²SCAN in our DFT code: both charges' relaxations, the points of both curves, and the searches for lower electronic states (216 atoms): 324 s on one H100.", "DD-r²SCAN relaxation of the perfect supercell, and band edges in the primitive cell, in our DFT code (216 atoms): 17 s on one H100.", "HISS in our DFT code: both charges' relaxations, the points of both curves, and the searches for lower electronic states (216 atoms): 363 s on one H100.", "HISS relaxation of the perfect supercell, and band edges in the primitive cell, in our DFT code (216 atoms): 24 s on one H100.", "r²SCAN in our DFT code: both charges' relaxations, the points of both curves, and the searches for lower electronic states (216 atoms): 1,729 s on 32 vCPUs (Intel Xeon 6975P-C).", "r²SCAN relaxation of the perfect supercell, and band edges in the primitive cell, in our DFT code (216 atoms): 34 s on 32 vCPUs (AMD EPYC)."]}